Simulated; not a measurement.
{"material": "amorphous SiO₂/largely crystalline HfO₂ with an oxide layer of 50% La and 50% Ra", "family": "dipole layers between amorphous silica and largely crystalline hafnia", "design": {"dopant": "La", "codopant": "Ra", "share": 50}, "added_cations_1e14_per_cm2": {"La": 3.63, "Ra": 3.63}, "method": "Learned potentials made this structure. NEP89 quenched the two films, and PET-MAD relaxed them, and then, with every mass set to 25 u, melted the middle of the stack at 5000 K, held it at 3200 K for 4.5 ps, cooled it to 1400 K in 9 ps and then to 100 K, and relaxed it. r²SCAN at 500 eV (PAW, Γ point, dipole correction) then relaxed it for up to 12 steps, towards 0.12 eV/Å. Atoms tagged 0 stayed where the potentials put them, and those tagged 2 moved as one body. The undoped stacks' and crystalline oxides' values were calculated beforehand in the DFT code, with the same PAW files. A threshold shift is the vacuum step of a blank, which is the same stack with a layer of HfO₂, less this stack's.", "check_against_measurements": "This method missed its check: for six elements, differences between mean shifts were 0.32 V off, where 0.25 was allowed and predicting no change gives 0.44. That supports a large change's direction, and not its size. The other quantities are unchecked. No measured shift was compared for Ra.", "limits": "There is no silicon channel, gate metal or fixed charge, and the layer was put at the interface by hand. The potentials have no explicit long-range electrostatics. PET-MAD's energies favour large dipoles more than r²SCAN's do, so it probably exaggerates differences between layers. The slab's free faces can set its gap. The melt's height is fixed by an assumed volume for each oxide, which the added thickness mostly repeats.", "note": "This is one small glass. Its step scatters from glass to glass by 0.6 to 1.2 V, depending on the layer, so only the mean of many is a prediction. A state's shares are as the DFT code divides it among the atoms, and another division would give other shares.", "zero_of_the_shifts": "The blank only adds HfO₂ to HfO₂, which should shift nothing, yet its vacuum step lies 0.26 ± 0.05 V from that of the stack with no layer, for an unknown cause. So the zero of these shifts is unsure by about that much, and those from the blank were mostly more negative than the measured ones.", "threshold_shift_of_all_cells_V": {"mean": -1.103, "standard_error": 0.084, "cells": 127, "mean_from_the_stack_with_no_layer": -0.842}, "r2SCAN": {"vacuum_step_hafnia_less_silica_eV": 0.982, "slab_gap_eV": 2.8, "highest_filled_state_shares": {"O": 0.89, "Si": 0.0, "Hf": 0.03, "Ra": 0.07, "La": 0.01}, "lowest_empty_state_shares": {"O": 0.66, "Si": 0.32, "Hf": 0.0, "Ra": 0.01, "La": 0.01}, "threshold_shift_V": -2.804, "largest_force_left_eV_per_angstrom": 0.461, "dopants": {"La": {"effective_coordination_number": 4.76, "oxygen_bond_angstrom": 2.381, "share_of_its_oxygens_on_Si": 0.47, "share_of_its_oxygens_on_Hf": 0.47}, "Ra": {"effective_coordination_number": 5.57, "oxygen_bond_angstrom": 2.8, "share_of_its_oxygens_on_Si": 0.5, "share_of_its_oxygens_on_Hf": 0.44}}, "Si_O_Si_bridges": 43, "oxygens_on_one_Si": 10, "O_O_bonds": 0}, "structure_from_the_learned_potentials": {"cell_angstrom": [10.5, 10.5, 30.0], "elements": "O O Si O O O O O O Si Si Si Si O O Si O Si O O O Si Si O O Si O O Si O O O O Si O Si Si O O Si O O O O O O O O Si O O O Si O O O O Si Si Si Si O Si Si O O O O O Si O O Hf O O Hf O Hf Hf O O O Hf Hf O O Hf O Hf O Hf O O O Hf O Hf O O O O O Hf O O O O O O O O O O O O O O O O Hf O O Hf Hf O O O Hf O O Hf Hf O O O Hf O O Hf Hf O Hf Hf Hf O O Ra O La La O Ra Ra O O La O La O O O Ra", "tags": "110010010100100011101110111010101001111001101001011001010110000100111010212121212121211122222212111112212222111211112111111211222211222212212122111111111111111111", "positions_angstrom": [[1.933, 2.135, 13.123], [4.564, 9.037, 10.008], [0.344, 5.976, 6.338], [9.718, 9.804, 5.527], [4.804, 1.36, 9.874], [4.152, 6.838, 8.025], [7.251, 0.693, 5.411], [9.418, 2.014, 9.982], [0.529, 8.757, 7.645], [7.921, 1.562, 10.36], [0.458, 9.596, 9.018], [3.5, 6.407, 6.598], [1.788, 8.756, 16.63], [6.832, 5.11, 6.888], [0.654, 3.058, 8.07], [5.507, 4.121, 6.757], [7.206, 0.153, 9.803], [9.118, 8.623, 11.284], [7.845, 5.539, 9.261], [6.113, 8.684, 8.031], [1.489, 2.124, 10.561], [5.412, 2.868, 9.698], [7.765, 5.902, 10.806], [4.323, 5.068, 6.141], [8.346, 9.474, 12.423], [7.221, 0.128, 12.777], [4.867, 3.644, 11.042], [5.189, 3.599, 8.265], [0.408, 2.056, 9.35], [5.562, 2.706, 5.885], [8.065, 7.47, 10.919], [8.28, 10.356, 7.614], [5.744, 10.205, 12.011], [6.818, 10.139, 8.298], [4.544, 0.043, 5.495], [1.933, 1.187, 11.869], [5.492, 4.581, 12.238], [3.307, 0.341, 11.591], [9.586, 9.374, 9.916], [5.759, 1.071, 6.048], [3.595, 9.379, 7.645], [2.552, 8.016, 12.344], [6.706, 3.992, 13.157], [9.48, 6.137, 7.268], [4.357, 5.297, 13.121], [8.721, 3.647, 7.618], [3.735, 7.748, 5.636], [1.601, 9.017, 10.032], [0.486, 8.895, 6.011], [7.013, 2.786, 9.851], [10.475, 7.99, 11.93], [1.92, 6.02, 6.816], [4.563, 8.34, 8.449], [8.695, 4.96, 11.736], [1.916, 9.595, 5.566], [6.213, 5.82, 11.362], [0.292, 7.362, 5.442], [1.379, 8.824, 11.659], [4.665, 0.04, 10.793], [8.717, 0.44, 6.143], [3.476, 9.358, 6.017], [0.119, 4.393, 5.859], [10.071, 3.192, 6.854], [8.32, 4.487, 13.309], [9.642, 1.796, 6.141], [0.574, 0.648, 8.641], [7.096, 0.312, 14.326], [0.966, 10.366, 12.167], [8.386, 5.817, 14.233], [8.234, 5.179, 7.755], [7.775, 1.423, 11.956], [5.866, 0.78, 7.644], [6.578, 5.852, 23.062], [8.335, 5.508, 18.954], [4.829, 6.966, 22.771], [6.62, 6.774, 18.865], [6.577, 4.479, 24.534], [5.024, 4.288, 20.438], [1.331, 3.189, 24.162], [1.583, 8.191, 18.25], [3.08, 4.48, 24.533], [6.573, 0.256, 20.948], [8.329, 8.439, 24.158], [1.098, 4.409, 17.256], [1.332, 9.694, 22.576], [8.394, 8.073, 18.478], [8.256, 4.197, 20.516], [10.063, 3.07, 20.594], [3.078, 5.852, 23.06], [3.078, 9.729, 24.534], [10.079, 0.606, 23.058], [10.079, 4.482, 24.535], [3.079, 2.039, 24.589], [6.579, 7.288, 24.587], [1.308, 9.599, 20.41], [1.33, 4.443, 22.578], [9.894, 6.793, 19.065], [10.0, 5.61, 20.929], [8.29, 0.35, 18.921], [6.811, 6.661, 16.794], [3.028, 0.276, 20.851], [8.327, 4.444, 22.58], [8.329, 3.188, 24.162], [10.033, 0.327, 20.936], [10.079, 2.04, 24.586], [3.078, 7.288, 24.585], [4.829, 1.717, 22.772], [10.079, 7.291, 24.586], [4.712, 7.613, 18.401], [10.241, 2.678, 17.326], [6.034, 1.834, 17.353], [8.327, 9.693, 22.574], [8.118, 2.83, 18.958], [0.993, 0.37, 18.871], [10.178, 5.942, 17.013], [0.292, 8.855, 15.962], [8.328, 6.968, 22.771], [3.141, 5.348, 20.705], [6.623, 5.654, 20.916], [6.413, 1.61, 19.32], [6.547, 8.291, 20.321], [6.619, 3.064, 20.876], [9.9, 1.665, 19.121], [6.579, 0.603, 23.062], [1.129, 5.733, 19.112], [2.94, 5.382, 17.453], [10.078, 9.732, 24.528], [1.33, 8.439, 24.158], [4.829, 9.69, 22.577], [1.33, 1.72, 22.771], [8.31, 9.459, 20.352], [1.172, 4.338, 20.532], [4.83, 4.441, 22.576], [6.58, 2.038, 24.588], [6.58, 9.73, 24.533], [4.83, 8.436, 24.161], [9.286, 3.369, 13.891], [8.329, 1.719, 22.771], [3.079, 0.603, 23.062], [2.976, 6.772, 18.975], [1.329, 6.968, 22.77], [4.773, 9.35, 20.492], [10.078, 5.854, 23.062], [4.83, 3.188, 24.16], [2.555, 10.226, 16.606], [2.797, 7.689, 15.923], [1.468, 4.734, 13.262], [5.422, 7.857, 14.499], [3.074, 1.353, 18.399], [8.838, 7.418, 15.815], [5.485, 5.069, 18.666], [7.666, 3.623, 16.552], [5.476, 9.984, 16.248], [4.986, 10.459, 18.896], [4.538, 2.552, 19.648], [4.816, 7.71, 12.508], [3.003, 8.236, 20.484], [4.578, 6.257, 15.993], [1.634, 3.756, 15.532], [1.688, 3.207, 18.968], [10.138, 8.321, 20.398], [0.326, 1.195, 15.051]]}, "structure_after_r2SCAN": {"cell_angstrom": [10.5, 10.5, 30.0], "elements": "O O Si O O O O O O Si Si Si Si O O Si O Si O O O Si Si O O Si O O Si O O O O Si O Si Si O O Si O O O O O O O O Si O O O Si O O O O Si Si Si Si O Si Si O O O O O Si O O Hf O O Hf O Hf Hf O O O Hf Hf O O Hf O Hf O Hf O O O Hf O Hf O O O O O Hf O O O O O O O O O O O O O O O O Hf O O Hf Hf O O O Hf O O Hf Hf O O O Hf O O Hf Hf O Hf Hf Hf O O Ra O La La O Ra Ra O O La O La O O O Ra", "tags": "110010010100100011101110111010101001111001101001011001010110000100111010212121212121211122222212111112212222111211112111111211222211222212212122111111111111111111", "positions_angstrom": [[1.72, 2.082, 13.187], [4.508, 9.057, 9.988], [0.344, 5.976, 6.338], [9.718, 9.804, 5.527], [4.705, 1.344, 9.806], [4.152, 6.838, 8.025], [7.251, 0.693, 5.411], [9.338, 2.033, 9.922], [0.529, 8.757, 7.645], [7.861, 1.581, 10.394], [0.458, 9.596, 9.018], [3.5, 6.407, 6.598], [0.79, 9.228, 16.396], [6.832, 5.11, 6.888], [0.654, 3.058, 8.07], [5.507, 4.121, 6.757], [7.178, 0.181, 9.792], [9.001, 8.624, 11.159], [7.822, 5.519, 9.229], [6.113, 8.684, 8.031], [1.374, 2.15, 10.608], [5.31, 2.854, 9.696], [7.545, 6.038, 10.703], [4.323, 5.068, 6.141], [8.216, 9.435, 12.302], [7.134, 0.084, 12.744], [4.609, 3.667, 10.915], [5.189, 3.599, 8.265], [0.361, 2.049, 9.356], [5.562, 2.706, 5.885], [7.847, 7.61, 10.655], [8.28, 10.356, 7.614], [5.653, 10.294, 11.963], [6.818, 10.139, 8.298], [4.544, 0.043, 5.495], [1.781, 1.166, 11.922], [5.192, 4.695, 12.044], [3.202, 0.395, 11.59], [9.544, 9.406, 9.835], [5.759, 1.071, 6.048], [3.595, 9.379, 7.645], [2.438, 8.025, 12.343], [6.39, 4.081, 12.942], [9.48, 6.137, 7.268], [4.056, 5.44, 12.879], [8.721, 3.647, 7.618], [3.735, 7.748, 5.636], [1.571, 8.968, 10.01], [0.486, 8.895, 6.011], [6.902, 2.792, 9.953], [10.338, 7.932, 11.779], [1.92, 6.02, 6.816], [4.563, 8.34, 8.449], [8.461, 5.235, 11.747], [1.916, 9.595, 5.566], [5.96, 5.881, 11.099], [0.292, 7.362, 5.442], [1.257, 8.787, 11.639], [4.543, 0.067, 10.778], [8.717, 0.44, 6.143], [3.476, 9.358, 6.017], [0.119, 4.393, 5.859], [10.071, 3.192, 6.854], [7.812, 4.947, 13.274], [9.642, 1.796, 6.141], [0.574, 0.648, 8.641], [7.025, 0.127, 14.303], [0.82, 10.333, 12.07], [7.352, 6.372, 13.901], [8.234, 5.179, 7.755], [7.779, 1.405, 11.997], [5.866, 0.78, 7.644], [5.372, 6.082, 22.716], [7.047, 5.741, 18.667], [3.623, 7.196, 22.425], [5.388, 7.106, 18.707], [5.37, 4.709, 24.188], [3.789, 4.556, 20.167], [0.124, 3.419, 23.816], [0.767, 8.744, 18.012], [1.874, 4.71, 24.187], [5.358, 0.556, 20.56], [7.123, 8.669, 23.812], [0.033, 4.8, 16.931], [0.125, 9.924, 22.229], [7.166, 8.334, 18.204], [7.091, 4.399, 20.18], [8.96, 3.355, 20.182], [1.871, 6.082, 22.713], [1.872, 9.959, 24.188], [8.873, 0.836, 22.712], [8.872, 4.712, 24.188], [1.873, 2.269, 24.242], [5.373, 7.519, 24.241], [0.192, 9.817, 20.015], [0.124, 4.673, 22.232], [8.646, 6.999, 18.746], [8.768, 5.864, 20.582], [7.111, 0.588, 18.522], [5.609, 6.809, 16.65], [1.871, 0.553, 20.457], [7.121, 4.674, 22.233], [7.123, 3.418, 23.815], [8.796, 0.6, 20.589], [8.873, 2.271, 24.24], [1.872, 7.518, 24.238], [3.623, 1.947, 22.425], [8.873, 7.522, 24.24], [3.623, 8.22, 18.3], [9.203, 3.012, 17.088], [4.952, 2.29, 16.909], [7.121, 9.923, 22.228], [6.963, 3.085, 18.62], [-0.187, 0.705, 18.572], [8.948, 6.252, 16.782], [-0.724, 9.151, 15.784], [7.122, 7.198, 22.424], [1.928, 5.623, 20.521], [5.398, 5.89, 20.561], [5.225, 1.91, 18.86], [5.432, 8.582, 20.134], [5.418, 3.34, 20.49], [8.684, 1.906, 18.774], [5.372, 0.833, 22.715], [0.02, 6.222, 18.873], [1.623, 6.128, 16.97], [8.872, 9.962, 24.181], [0.124, 8.669, 23.812], [3.622, 9.92, 22.231], [0.124, 1.95, 22.425], [7.161, 9.755, 20.011], [0.003, 4.706, 20.191], [3.624, 4.671, 22.23], [5.373, 2.269, 24.241], [5.373, 9.96, 24.187], [3.623, 8.666, 23.814], [8.842, 4.048, 14.06], [7.122, 1.95, 22.424], [1.872, 0.833, 22.716], [1.974, 7.055, 18.797], [0.122, 7.199, 22.423], [3.635, 9.688, 20.034], [8.872, 6.084, 22.716], [3.624, 3.418, 23.814], [1.356, 10.776, 16.261], [1.991, 8.431, 15.62], [0.995, 4.662, 13.087], [4.963, 8.351, 14.469], [1.839, 1.728, 18.093], [7.549, 8.034, 15.637], [3.743, 5.761, 18.529], [6.751, 4.154, 16.28], [4.106, 10.705, 15.574], [3.827, 10.845, 18.421], [3.405, 2.915, 19.202], [4.744, 7.779, 12.487], [1.855, 8.487, 20.281], [3.486, 6.766, 15.813], [0.928, 3.948, 15.448], [0.737, 3.773, 18.595], [8.993, 8.607, 19.982], [-0.702, 1.481, 14.864]]}, "run_times": ["melt and quench of 2 cells with the learned potential PET-MAD, 64 runs (162 atoms): 2,928 to 5,736 s each on 4 vCPUs (AMD EPYC, Intel Xeon).", "r²SCAN relaxation, 128 runs (162 atoms): 255 to 2,929 s each on 16 vCPUs (AMD EPYC, Intel Xeon).", "HSE06 single point, 4 runs (162 atoms): 498 to 577 s each on 16 vCPUs (AMD EPYC)."]}